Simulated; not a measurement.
{"formula": "Rb2TlAlAs2", "space_group": "Ibam", "property": "Bader charges", "method": {"name": "r²SCAN+rVV10, with Bader's analysis of the density", "program": "our DFT code", "known_error": "In our tests on over 100 crystals, our DFT code's and VASP's mean charges of an element differed by 0.01 e in the median, and by about 0.3 e at most, in perchlorates, where our DFT code's match a calculation with all the electrons."}, "notes": ["A Bader charge is not an oxidation state: in a salt it's usually smaller, and in an alloy it also counts how the atoms share the space.", "Our own script averages the atoms' charges, and gives any maximum of the density on a bond between two like atoms of a non-metal or metalloid to those atoms.", "The values leave out spin–orbit coupling.", "The remaining notes are on the crystal's structure and ground state.", "Without spin–orbit coupling, a narrow gap in r²SCAN+rVV10 of a compound of Sb, Te, Hg or Tl can be too wide as well as too narrow."], "structure": {"cell": {"a": 7.435, "b": 15.246, "c": 6.56}, "sites": [["Rb", "8j", 0.237, 0.1738, 0], ["Tl", "4a", 0, 0, 0.25], ["Al", "4b", 0.5, 0, 0.25], ["As", "8j", 0.1752, 0.4064, 0]], "relaxed_in": "r²SCAN+rVV10", "starting_structure": "a calculated one from the Alexandria database"}, "values": {"mean_charges_e": {"Rb": 0.74, "Tl": 0.2, "Al": 1.91, "As": -1.79}, "mean_basin_volumes_Å3": {"Rb": 30.8, "Tl": 30.4, "Al": 8.4, "As": 42.8}}, "ground_state": {"method": "r²SCAN+rVV10", "program": "our DFT code", "energy_above_hull_meV_per_atom": 73, "magnetic_order": "none"}, "run_times": {"this_property": ["Our DFT code, r²SCAN+rVV10 single point with Bader charges (12 atoms, 120 k-points): 79 s on 4 vCPUs (Intel Xeon)."]}}